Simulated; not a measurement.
{"formula": "ScRu3C", "space_group": "Pm-3m", "property": "plasma frequency and Fermi velocity", "method": {"name": "r²SCAN", "program": "The DFT code and BoltzTraP2 26.3.1", "known_error": "In our tests on 28 metals, its plasma frequencies missed the measured ones by 13% in the median and were mostly too high, most of all in the magnets Fe and FeSn, at 1.7 and 2.6 times the measured."}, "notes": ["BoltzTraP2 interpolated the bands from 140 irreducible k-points. The sums over the Fermi surface are at 300 K, without spin–orbit coupling. The plasma frequency is Drude's, unscreened. All electrons are taken to have one mean free path λ, which isn't calculated. Correlations that make electrons heavier are left out."], "structure": {"cell": {"a": 4.056}, "sites": [["Sc", "1a", 0, 0, 0], ["Ru", "3c", 0, 0.5, 0.5], ["C", "1b", 0.5, 0.5, 0.5]], "relaxed_in": "r²SCAN", "starting_structure": "a calculated one from the Materials Project"}, "values": {"plasma_frequency_eV": 4.42, "rms_fermi_velocity_1e5_m_per_s": 4.81, "resistivity_times_mean_free_path_1e-16_ohm_m2": 13.1}, "ground_state": {"method": "r²SCAN", "program": "dft", "energy_above_hull_meV_per_atom": 0, "magnetic_order": "none"}, "run_times": {"this_property": ["r²SCAN single point with band energies, 3 runs (5 atoms, 686 k-points): from 5 s (bands at 55 k-points) to 6 s (bands at 320 k-points) on 4 vCPUs, summing to 17 s.", "BoltzTraP2, band interpolation and Boltzmann transport, 2 runs (5 atoms): 6 s (4 bands, 55 irreducible k-points) and 6 s (5 bands, 140 irreducible k-points) on 4 vCPUs (Intel Xeon).", "Together these used 1.9 vCPU-minutes."]}}